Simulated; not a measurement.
{"formula": "K2UOSe3", "space_group": "Immm", "property": "relaxed structure and formation energy", "method": {"name": "r²SCAN+rVV10", "program": "dft", "known_error": "On compounds of Pa to Cm in our tests, with or without rVV10, it missed over 50 measured formation enthalpies by 0.07 to 0.08 eV per atom and 147 volumes by 2.2% on average. Its competing phases and elements may have used any of our builds. Put on one zero, their energies agreed within 0.13 meV per atom in nine of ten, but about one magnetic run in fifty ended in another state."}, "notes": ["A learned potential took the relaxation's first steps, and DFT finished it. No distortion of lower symmetry was looked for, except any that an order of spins or orbitals brings, so the crystal may be unstable against one.", "The values with spin–orbit coupling rest on a further run, with no atom moved. All the others leave it out. With Pa to Cm we haven't tested the coupling's effect on the formation energy against measurement, and it can differ much between functionals and between programs.", "The hull is built from a list of measured and predicted phases of these elements, in the same method. Most of those were relaxed by a learned potential and then loosely by DFT, which in a few left the potential's cell as it was.", "In our tests the cohesive energies of Th to Cm missed by up to 1 eV per atom.", "A label such as Se1 counts that element's sites, in the structure's order.", "Our list of phases has no other structure of this formula, so none was compared.", "Uranium has no stable isotope, so this crystal is radioactive.", "Its two gaps alone don't show whether spin–orbit coupling has inverted the bands.", "With spin–orbit coupling a gap in r²SCAN+rVV10 is usually too narrow, unless the bands are inverted, so it needn't be nearer the real one than the gap without."], "caution": "Some of these results are doubtful; see the notes after them.", "values": {"formation_energy_eV_per_atom": -1.74, "energy_above_hull_meV_per_atom": 89, "cohesive_energy_eV_per_atom": 4.43, "band_gap_eV": 0.56, "gap_is_direct": true, "least_direct_gap_eV": 0.56, "density_g_per_cm3": 4.87, "volume_Å3_per_atom": 27.74, "magnetic_order": "none", "formation_energy_with_spin_orbit_eV_per_atom": -1.77, "band_gap_with_spin_orbit_eV": 0.25, "least_direct_gap_with_spin_orbit_eV": 0.25, "dimensions_of_bonding": 3, "is_polar": false, "nearest_neighbours_Å": {"U–O": 2.07, "U–Se": 2.63, "K–Se": 3.29}, "neighbours": {"K": "7 Se (1 at 3.29, 2 at 3.37 and 4 at 3.43 Å)", "U": "2 O at 2.07 Å (180° apart) and 4 Se (2 at 2.63 and 2 at 2.73 Å) [UO₂Se₄ octahedron]", "O": "2 U at 2.07 Å (180° apart)", "Se1": "2 U at 2.73 Å (180° apart) and 4 K at 3.37 Å", "Se2": "1 U at 2.63 Å and 5 K (1 at 3.29 and 4 at 3.43 Å)"}, "shortest_distances_of_other_pairs_Å": {"K–O": 3.81}, "lowest_mixture_of_other_formulas": [{"formula": "K3USe4", "space_group": "P2/c", "share_of_atoms": 0.457, "formation_energy_eV_per_atom": -1.505, "structure_is_from": "Alexandria"}, {"formula": "K2Se3", "space_group": "Cmc2_1", "share_of_atoms": 0.286, "formation_energy_eV_per_atom": -0.957, "structure_is_from": "the Materials Project"}, {"formula": "UO2", "space_group": "Cmce", "share_of_atoms": 0.171, "formation_energy_eV_per_atom": -3.712, "structure_is_from": "our own calculations"}, {"formula": "UOSe", "space_group": "P4/nmm", "share_of_atoms": 0.086, "formation_energy_eV_per_atom": -2.705, "structure_is_from": "the Materials Project"}], "energy_above_that_mixture_meV_per_atom": 89}, "structure": {"cell": {"a": 4.149, "b": 5.46, "c": 17.142}, "sites": [["K", "4i", 0, 0, 0.3451], ["U", "2a", 0, 0, 0], ["O", "2b", 0, 0.5, 0.5], ["Se", "2d", 0.5, 0, 0.5], ["Se", "4i", 0, 0, 0.1532]], "relaxed_in": "r²SCAN+rVV10", "before_relaxation": {"source": "a calculated one from the Alexandria database", "space_group": "Immm", "cell": {"a": 4.196, "b": 5.517, "c": 17.527}, "sites": [["K", "4i", 0, 0, 0.3449], ["U", "2a", 0, 0, 0], ["O", "2b", 0, 0.5, 0.5], ["Se", "2d", 0.5, 0, 0.5], ["Se", "4i", 0, 0, 0.1511]]}}, "notes_on_the_results": {"notes": ["With a gap as narrow as this crystal's, r²SCAN+rVV10 can put the wrong valley lowest, as it does in Ge.", "Through its 2 O and 4 Se, U shares corners with 4 U (U–O/Se–U 180°). That count leaves out K.", "The formation energy is relative to bcc K, α-U, O₂ molecules and trigonal Se.", "The relaxed crystal is itself among the listed phases, one from Alexandria.", "No moments survive from a start with parallel spins.", "The band gap is direct, at the zone-boundary point k = (0.5, 0.5, 0). Here k is in the reciprocal axes of the conventional cell.", "At its size, the gap in r²SCAN+rVV10 is typically 20 to 40% too narrow, by our tests, and can be under half the real one."]}, "run_times": {"relaxation_and_ground_state": ["The learned potential PET-OMat, first guess at the structure, which DFT may not use (7 atoms): 10 s on 4 vCPUs (Intel Xeon).", "r²SCAN+rVV10 single point, 4 runs (7 atoms): from 9 s (72 k-points) to 22 s (288 k-points) on 4 vCPUs (Intel Xeon), summing to 60 s.", "r²SCAN+rVV10 relaxation (7 atoms, 144 k-points, 5 steps): 32 s on 16 vCPUs (Intel Xeon).", "r²SCAN+rVV10 single point with band energies (7 atoms, 120 k-points, bands at 121 k-points): 13 s on 16 vCPUs (AMD EPYC).", "r²SCAN+rVV10 single point with band energies (7 atoms, 120 k-points, bands at 5 k-points): 9 s on 4 vCPUs (Intel Xeon).", "r²SCAN+rVV10+SOC single point with band energies, 2 runs (7 atoms, 72 k-points): 11 s (bands at 9 k-points) and 12 s (with a search for the band edges over many further k-points) on 16 vCPUs (Intel Xeon).", "Together these used 23 vCPU-minutes."]}}